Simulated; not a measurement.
{"formula": "Hg4SeS3", "space_group": "Pmn2_1", "property": "Seebeck coefficient against doping and temperature", "of": {"carriers": "electrons"}, "method": {"name": "Boltzmann equation at a constant relaxation time, on HSE06's bands with spin–orbit coupling, as our own script fitted them to its levels and r²SCAN's", "program": "The DFT code and BoltzTraP2 26.3.1", "known_error": "In our tests on five undoped semimetals at 300 K, it had the wrong sign in two, and missed the measured coefficients by 8 to 79 μV/K, while it gave another, Fe₂VAl, a false gap of about 1 eV. In later tests with the DFT code on ScAs and WSi₂, whose bands overlap by over 1 eV, it had the right signs, and missed their small coefficients by up to 7 μV/K. In our tests on 16 doped crystals with gaps under 1 eV in r²SCAN, it missed 66 measured coefficients by 20 μV/K in the median, and nine in ten by under 70."}, "notes": ["BoltzTraP2 interpolated the bands from 131 k-points that symmetry leaves distinct, and misses further points near the edges by about 3 meV.", "The undoped values hang on the gap, and the coefficient above all on the assumption that electrons and holes have the same relaxation time. At 300 K they hold only for a perfect crystal, since a real one's defects can outnumber so few carriers.", "Each mass is that of one parabolic band with as many electrons and the same conductivity or Seebeck coefficient. Those are of the electrons alone, and count the undoped crystal's own among them.", "The values without an axis are for grains of all orientations side by side.", "While one sign of carrier conducts, the coefficient depends on how the relaxation time changes with energy, and not on its length. The second set of values has scattering in proportion to the density of states, which in doped crystals missed measurements by more, nearly always falling short, and sometimes had the wrong sign.", "Doping only moves the Fermi level in the static crystal's bands, which is crude at 10²¹ per cm³. Phonon drag and polarons are left out, and whether the crystal can be so doped or so heated isn't calculated."], "caution": "Some of these results are doubtful; see the notes after them.", "structure": {"cell": {"a": 8.417, "b": 7.297, "c": 6.884}, "sites": [["Hg", "2a", 0, 0.1611, 0], ["Hg", "2a", 0, 0.8212, 0.4847], ["Hg", "4b", 0.2442, 0.6625, 0.9818], ["Se", "2a", 0, 0.1648, 0.6124], ["S", "2a", 0, 0.8288, 0.1124], ["S", "4b", 0.2486, 0.3342, 0.1105]], "relaxed_in": "r²SCAN+rVV10", "starting_structure": "a calculated one from the Alexandria database"}, "values": {"seebeck_coefficient_microvolt_per_K": null}, "ground_state": {"method": "r²SCAN+rVV10", "program": "dft", "energy_above_hull_meV_per_atom": 42, "magnetic_order": "none"}, "notes_on_the_results": {"notes": ["The fit to HSE06's levels misses by more than our check allows. So the figures are only a guide, and aren't counted as this crystal's values.", "The bands are r²SCAN's, corrected by a fit to HSE06's own levels at 59 k-points. Near the edges the fit misses a point that is left out of it by about 41 meV, on average.", "The bands have a gap of 0.31 eV, against next to no gap or overlap in r²SCAN with spin–orbit coupling. HSE06 was made self-consistent on a thin k-mesh, which can widen a narrow gap by about 0.05 eV.", "Within 0.3 eV of their bottom, the conduction bands have minima at Γ (one valley). Near the valence band's top the fit misses one of HSE06's own levels by 46 meV.", "If the real crystal has a gap, even HSE06 may leave it too narrow or closed, since the structure was relaxed without one, which can move the bonds that set it.", "The undoped crystal's own electrons and holes change the coefficient by 10 μV/K or more up to 10¹⁸ per cm³ at 600 K and up to 10¹⁸ at 900 K, and the second set's often at heavier doping and lower temperature too. Those values hang on the gap, and on giving electrons and holes the same relaxation time.", "A null Seebeck coefficient at one doping is where the Fermi level would lie over 0.5 eV beyond the gap, which wasn't calculated.", "The highest power factor is sought among the dopings of 10¹⁷ to 10²¹ per cm³ that give the coefficient the carriers' own sign, and leave the Fermi level within 0.5 eV of the gap. At 900 K its coefficient is under 100 μV/K in size, so the carriers' own conduction of heat would leave a poor thermoelectric.", "The remaining notes are on the crystal's structure and ground state.", "The ground state's bands, in r²SCAN+rVV10, touch or overlap only slightly, and that functional can close a real gap."]}, "run_times": {"this_property": ["r²SCAN single point (16 atoms, 24 k-points): 17 s on 4 vCPUs (Intel Xeon 6975P-C).", "r²SCAN single point (16 atoms, 200 k-points): 26 s on 16 vCPUs (AMD EPYC).", "r²SCAN single point with band energies, 3 runs (16 atoms, 120 k-points): from 16 s (bands at 7 k-points) to 59 s (bands at 330 k-points) on 16 vCPUs (AMD EPYC), summing to 1.9 min.", "r²SCAN single point with band energies (16 atoms, 120 k-points, bands at 4 k-points): 56 s on 4 vCPUs (AMD EPYC).", "r²SCAN+SOC single point with band energies, 5 runs (16 atoms, 120 k-points): from 54 s (bands at 5 k-points) to 1.8 min (bands at 67 k-points) on 16 vCPUs (AMD EPYC), summing to 6.5 min.", "Gaussian-process model of a hybrid's correction to the bands, 5 runs: 1 to 3 s each on 4 vCPUs (AMD EPYC), summing to 9 s.", "HSE06+SOC single point with band energies, 8 runs (16 atoms, 8 k-points, light settings): from 1.8 min (bands at 6 k-points) to 3.0 min (bands at 9 k-points) on 32 vCPUs (AMD EPYC), summing to 17 min.", "BoltzTraP2, band interpolation and Boltzmann transport (16 atoms, 16 bands, 131 irreducible k-points): 6 s on 4 vCPUs (AMD EPYC).", "BoltzTraP2, band interpolation and search for valleys (16 atoms, 16 bands, 131 irreducible k-points): 4 s on 4 vCPUs (AMD EPYC).", "Together these used 12 vCPU-hours."]}}